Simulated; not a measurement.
{"formula": "TmAu3", "space_group": "Pmmn", "property": "relaxed structure and ground state", "method": {"name": "RPBE", "program": "our DFT code", "in_general": "The crystal is relaxed with density functional theory in our DFT code, a plane-wave PAW code, using RPBE, a GGA functional, with spin. DFT starts from a learned potential's guess (PET-MAD or PET-OMat) where that lies near the starting structure, and from the starting structure too where the guess goes far. A few collinear magnetic orders are tried wherever a moment survives, and the relaxation keeps the starting symmetry unless such an order lowers it. All this is at 0 K, for perfectly ordered crystals, without zero-point energy, spin–orbit coupling, a Hubbard U or long-range dispersion forces.", "caveats": ["Holding 4f in the core can leave false steps in formation energy against La and Lu, which keep it in the valence. We haven't measured them in RPBE. A frozen 4f shell overstates the lanthanides' contraction. In our r²SCAN tests against measured cells, insulators' volumes were typically 2% too large with Pr or Nd and 1 to 2% too small with Dy to Tm, against 0.5% too large with Y, La or Lu.", "Our PAW files hold the 4f electrons of Tm in the core, as those of a trivalent ion, so its 4f moments and levels are left out unless a method treats that shell by name."]}, "notes": ["Tm is calculated as trivalent, with its 4f electrons held in the core, so their moment and levels are left out. Its PAW file is pslibrary's, regenerated by Quantum ESPRESSO 7.5's atomic code with an added f projector that was set by agreement with VASP.", "Holding 4f in the core can leave false steps in formation energy against La and Lu, which keep it in the valence. We haven't measured them in RPBE. A frozen 4f shell overstates the lanthanides' contraction. In our r²SCAN tests against measured cells, insulators' volumes were typically 2% too large with Pr or Nd and 1 to 2% too small with Dy to Tm, against 0.5% too large with Y, La or Lu."], "values": {"volume_Å3_per_atom": 20.3, "density_g_per_cm3": 15.54, "formation_energy_eV_per_atom": -0.72, "band_gap_eV": 0.0, "magnetic_order_without_4f_moments": "none"}, "structure": {"origin_choice": 2, "cell": {"a": 5.056, "b": 6.212, "c": 5.171}, "sites": [["Tm", "2a", 0.25, 0.25, 0.1568], ["Au", "2b", 0.25, 0.75, 0.164], ["Au", "4e", 0.25, 0.5053, 0.663]], "relaxed_in": "RPBE", "starting_structure": "a calculated one from the Materials Project", "before_relaxation": {"space_group": "Pmmn", "origin_choice": 2, "cell": {"a": 4.958, "b": 6.078, "c": 5.097}, "sites": [["Tm", "2a", 0.25, 0.25, 0.1543], ["Au", "2b", 0.25, 0.75, 0.1644], ["Au", "4e", 0.25, 0.5051, 0.6612]]}}, "notes_on_the_results": {"notes": ["Relaxed TmAu₃: space group Pmmn, 8 atoms in the primitive cell, 20.30 Å³ per atom, 15.54 g/cm³", "Neighbours: Tm has 12 Au at 3.01 to 3.11 Å [anticuboctahedron]. Au1 has 8 Au (4 at 3.00 and 4 at 3.12 Å) and 4 Tm (2 at 3.02 and 2 at 3.11 Å) [anticuboctahedron]. Au2 has 8 Au at 3.00 to 3.17 Å and 4 Tm (1 at 3.01, 1 at 3.06 and 2 at 3.09 Å) [anticuboctahedron].", "Formation energy: −0.720 eV per atom, from hcp Tm (space group P6_3/mmc) and fcc Au (space group Fm-3m).", "Magnetism: no moments. No lower state came from starting with parallel spins. Tm's 4f moment is left out, since its 4f electrons are held in the core.", "Band gap (RPBE): none, so it is a metal. The density of states at the Fermi level, averaged over about 0.1 eV, is 0.36 per eV per atom."]}, "run_times": {"this_calculation": ["The learned potential PET-OMat, first guess at the structure, which DFT may not use (8 atoms): 9 s on 4 vCPUs (AMD EPYC).", "Our DFT code, RPBE single point, 5 runs (8 atoms): from 4 s (200 k-points, light settings) to 14 s (200 k-points, spin-polarised, light settings) on 4 vCPUs (AMD EPYC), summing to 43 s.", "Our DFT code, RPBE relaxation (8 atoms, 240 k-points, 8 steps): 47 s on 4 vCPUs (AMD EPYC).", "Our DFT code, RPBE relaxation (8 atoms, 560 k-points, 5 steps): 26 s on 16 vCPUs (Intel Xeon).", "Our DFT code, RPBE single point with band energies (8 atoms, 256 k-points, bands at 255 k-points): 21 s on 4 vCPUs (AMD EPYC).", "Together these used 15 vCPU-minutes."]}}